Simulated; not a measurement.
{"formula": "MgCdTe2", "space_group": "P-4m2", "property": "electric field gradients and quadrupole couplings", "method": {"name": "r²SCAN+rVV10", "program": "dft", "known_error": "In our tests on 74 crystals, 83 quadrupole couplings of various elements lay typically 10% from the measured ones, and within 25% four times in five, though small ones can be far off."}, "notes": ["The gradients are for atoms at rest. Vzz is the tensor's principal value of largest size. A coupling is the size of eQVzz/h, for the isotope's tabulated quadrupole moment Q (Stone, IAEA, INDC(NDS)-0833, 2021).", "Spin–orbit coupling is left out, which can move the gradients at and beside Te. In our tests it moved some heavy elements' by next to nothing, and Bi's in Bi₂Se₃ by over half.", "The remaining notes are on the crystal's structure and ground state.", "The gap in r²SCAN+rVV10 is typically 20 to 30% too narrow, by our tests.", "With spin–orbit coupling a gap in r²SCAN+rVV10 is usually too narrow, so it needn't be nearer the real one than the gap without."], "caution": "Some of these results are doubtful; see the notes after them.", "structure": {"cell": {"a": 4.589, "c": 6.454}, "sites": [["Mg", "1a", 0, 0, 0], ["Cd", "1c", 0.5, 0.5, 0.5], ["Te", "2g", 0, 0.5, 0.2445]], "relaxed_in": "r²SCAN+rVV10", "starting_structure": "a calculated one from the Materials Project"}, "values": {"sites": {"Mg": {"Vzz_1e21_V_per_m2": 0.111, "asymmetry": 0.0, "Vzz_axis": "along c", "isotope": "25Mg", "quadrupole_coupling_size_MHz": 0.535, "highest_NQR_line_MHz": 0.16}, "Cd": {"Vzz_1e21_V_per_m2": -0.37, "asymmetry": 0.0}, "Te": {"Vzz_1e21_V_per_m2": -9.6, "asymmetry": 0.94}}}, "ground_state": {"method": "r²SCAN+rVV10", "program": "dft", "energy_above_hull_meV_per_atom": 3, "magnetic_order": "none"}, "notes_on_the_results": {"notes": ["Where the asymmetry is near 1, Vzz's sign and axis say little."]}, "run_times": {"this_property": ["r²SCAN+rVV10 single point with electric field gradients (4 atoms, 256 k-points): 6 s on 4 vCPUs (AMD EPYC)."]}}